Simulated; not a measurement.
{"formula": "NaVTeO6", "space_group": "P-31c", "property": "effective masses", "method": {"name": "r²SCAN without spin–orbit coupling or phonons, as the bare bands' conductivity masses, averaged over each edge's carriers at 300 K", "program": "The DFT code and BoltzTraP2 26.3.1", "known_error": "We have no test on bands as narrow as its holes', whose masses depend strongly on the functional, and whose real carriers often hop as small polarons, while in our tests the electrons' masses of 12 semiconductors were 8% off HSE06's."}, "notes": ["A carrier's mass is the harmonic mean over directions.", "The distance to the next band is the least at one k-point, among the states within 0.1 eV of the edge.", "Values are capped at 50 mₑ. A heavier mass is only rough, and the interpolation's noise can make it far too light.", "Coordinates of k are in the reciprocal axes of the conventional cell.", "The remaining notes are on the crystal's structure and ground state.", "The gap in r²SCAN is typically 20 to 30% too narrow, by our tests."], "values": {"electron_mass_mₑ": 1.2, "electron_masses_by_direction_mₑ": {"in the ab plane": 0.79, "along c": "over 50"}, "electron_density_of_states_mass_mₑ": 2.6, "effective_density_of_conduction_states_at_300_K_per_cm3": 1.1e+20, "conduction_bottom_at": "Γ", "distance_to_the_next_conduction_band_eV": 0.0, "hole_mass_mₑ": 5.2, "hole_masses_by_direction_mₑ": {"in the ab plane": 4.9, "along c": 6.0}, "hole_density_of_states_mass_mₑ": 16, "effective_density_of_valence_states_at_300_K_per_cm3": 1.7e+21, "valence_top_at": "near k = (0.38, 0, 0)", "distance_to_the_next_valence_band_eV": 0.0}, "structure": {"cell": {"a": 5.077, "c": 10.21}, "sites": [["Na", "2b", 0, 0, 0], ["V", "2c", "1/3", "2/3", 0.25], ["Te", "2d", "2/3", "1/3", 0.25], ["O", "12i", 0.0069, 0.3858, 0.1463]], "relaxed_in": "r²SCAN", "starting_structure": "a calculated one from the Alexandria database"}, "ground_state": {"method": "r²SCAN", "program": "dft", "energy_above_hull_meV_per_atom": 39, "magnetic_order": "none"}, "notes_on_the_results": {"notes": ["Electrons, whose edge lies at Γ: 0.79 mₑ in the ab plane and 140 along c, with a harmonic mean of 1.18. Their density-of-states mass, with all bands and valleys, is 2.60 mₑ. At the edge's own wavevector, the next band lies 0.02 eV higher. Among the states within 0.1 eV of the edge, that vertical distance falls to zero."]}, "run_times": {"this_property": ["r²SCAN single point with band energies, 2 runs (18 atoms, 48 k-points): 4 s (bands at 1 k-point) and 7 s (bands at 35 k-points) on 4 vCPUs (AMD EPYC).", "r²SCAN single point with band energies, 4 runs (18 atoms, 48 k-points): from 18 s to 38 s (both of those: bands at 320 k-points) on 16 vCPUs, summing to 1.7 min.", "BoltzTraP2, band interpolation and Boltzmann transport (18 atoms, 8 bands, 430 irreducible k-points): 9 s on 4 vCPUs (Intel Xeon).", "Together these used 28 vCPU-minutes."]}}